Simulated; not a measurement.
{"formula": "Mg5CdS6", "space_group": "C2/m", "property": "point defect", "of": {"defect": "Cd on S's site", "site": ["S", "4i", 0.244, 0, 0.7561]}, "method": {"name": "r²SCAN supercell at one k-point, searched from several starting structures in PBEsol, corrected for its size, and set against HSE06's band edges", "program": "VASP 6.6.1, with our DFT code for the band edges and the permittivity, and pydefect 0.10.1 for the correction", "known_error": "This sort of defect wasn't checked systematically, but donors' levels deeper than 0.1 eV were 0.4 eV from measured ones on average, and anion vacancies' 0.6 eV; formation energies were 0.5 eV off for Schottky and Frenkel pairs, nearly all in halides, and a like calculation of neutral oxygen vacancies was 0.8 eV off."}, "notes": ["The remaining notes are on the crystal's structure and ground state.", "The gap in r²SCAN is typically 20 to 30% too narrow, by our tests."], "caution": "Some of these results are doubtful; see the notes after them.", "structure": {"cell": {"a": 6.436, "b": 11.143, "c": 6.434, "beta": 109.52}, "sites": [["Mg", "2a", 0, 0, 0], ["Mg", "4g", 0, 0.3349, 0], ["Mg", "4h", 0, 0.1674, 0.5], ["Cd", "2d", 0, 0.5, 0.5], ["S", "4i", 0.244, 0, 0.7561], ["S", "8j", 0.2448, 0.1704, 0.2466]], "relaxed_in": "r²SCAN", "starting_structure": "a calculated one from the Alexandria database"}, "values": {"host_band_gap_eV": 3.06, "stable_charges": [2, 1], "further_charges_may_be_stable": true, "transition_levels": [{"charges": "+2/+1", "above_valence_band_eV": null, "below_conduction_band_eV": null}], "formation_energy_with_fermi_level_at_valence_band_top_eV": {"+2": -0.47, "+1": null}, "formation_energy_with_fermi_level_in_mid_gap_eV": 2.59, "growth_for_these_energies": {"favours_the_defect": "most", "chemical_potentials_from_elements_at_0_K_eV": {"Cd": 0.0, "S": -1.62}, "in_equilibrium_with": ["the phases into which the crystal would decompose, in its place", "elemental Cd", "solid CdS from the Materials Project"]}, "opposite_growth": {"chemical_potentials_from_elements_at_0_K_eV": {"Cd": -1.62, "S": 0.0}, "in_equilibrium_with": ["the phases into which the crystal would decompose, in its place", "elemental S", "solid CdS from the Materials Project"], "adds_to_formation_energy_eV": 3.24}, "unpaired_electrons": {"+2": 0, "+1": 1}}, "ground_state": {"method": "r²SCAN", "program": "our DFT code", "energy_above_hull_meV_per_atom": 26, "magnetic_order": "none"}, "notes_on_the_results": {"notes": ["Charges from +2 to −4 were calculated, in a supercell of 48 atoms whose images lie 9.8 Å apart. There, at one mean-value k-point, away from Γ, VASP relaxed 24 defect structures with PBEsol, and then, with r²SCAN, the best at each charge that the defect held. A relaxation stops, often at its first step in the second functional, once it is predicted to gain under 4 meV more in the first or 8 meV in the second, and that gain is counted. One that runs out of steps may have up to 50 meV left. The size correction (after Kumagai and Oba) uses a static permittivity of 16.6 to 16.9 by axis. Of two sites it is on the one that is lowest at a charge of −4, by 0.02 eV in PBEsol. Its other charges were started only there, and on another site its levels may differ.", "Aligned by the mean electrostatic potential, HSE06's valence-band top lies 0.42 eV below r²SCAN's, and its conduction-band bottom 0.03 eV above r²SCAN's, whose gap is 2.62 eV with the supercell's settings. Unless it is said below, a deep level stays put while those edges move, so its depth changes by that edge's shift.", "The charges' crossing (+2/−1) lies 2.70 eV above the valence-band top.", "At a charge of −1, with one unpaired electron and 39% of the atoms' spin on two Cd, it has 1 Cd at 2.63 Å and 5 Mg at 2.68 to 2.82 Å, where S had 5 Mg at 2.56 to 2.63 Å and 1 Cd at 2.69 Å. At a charge of +2, it has 5 Mg at 2.88 to 2.96 Å and 1 Cd at 2.88 Å, where S had 5 Mg at 2.56 to 2.63 Å and 1 Cd at 2.69 Å. At a charge of +1 the defect has the localised electron. It is shared by two Cd, which close from 2.88 to 2.73 Å and hold 25% and 23% of its orbital.", "These energies put the crystal 26 meV per atom above its competing phases of other formulas, which is within the functional's error, so it is taken as level with them, which narrows the chemical potentials' range or fixes them.", "The following capture's numbers are only for information, and aren't settled, since the energy of one of its two charges isn't. At a charge of +1 the defect can capture a hole from the valence-band top, which frees 2.09 eV. The atoms then move, by 2.8 amu^½ Å in mass-weighted distance, and give 0.59 eV to phonons, so the emission peaks at 1.50 eV. Of that relaxation, 0.26 eV is the correction for the cell's size, mostly for the ions' polarisation beyond it. The motion and its forces are only those within the cell. By the forces that set off that motion, the phonons' mean energy is 31 meV, and so the Huang–Rhys factor is 19. That makes the band 0.32 eV wide at half its height in the cold, and 0.44 eV at 300 K. The two states' parabolas cross 0.96 eV up, which is the classical barrier to capture without light. Any error in HSE06's gap passes into these energies.", "At a charge of +1 the electron is loosely trapped. In our tests such ones came out up to 1.1 eV deeper than in HSE06, so that charge's energy and levels aren't settled. A separate search, for the crystal's doping limits, found this defect lower, with a formation energy at the valence-band top of −0.65 eV at a charge of +4, −0.71 eV at +3, −0.72 eV at +2 and 7.47 eV at −1, though perhaps on another site. So a stable charge or a level may be missing or wrong here. Whether a charge more negative than +1 is stable isn't known, since that turns on an energy that this method can't give.", "These numbers aren't settled, and are only for information. With the Fermi level at the valence-band top, the formation energy came out at 1.62 eV at a charge of +1, 4.64 eV at 0, 7.64 eV at −1 and 10.93 eV at −2. A localised carrier's energy is from an orbital of the distorted cell without it, and moves with its band edge from r²SCAN to HSE06. Counted from the valence-band top, the runs put the level (+2/+1) at 2.09 eV and the level (+1/−1) at 3.01 eV.", "With the Fermi level less than 0.24 eV above the valence-band top its energy is below zero, so it would form until it had pushed the Fermi level back.", "Only the nearest neighbours are listed, so longer bonds may be left out. HSE06 often makes so wide a gap too narrow, by a few tenths of an eV or, in the widest, by over 2 eV, so levels may lie further from one edge or both than is given, and one just inside the true gap may be missed. The edges' error also passes into the formation energies of charged states, and of those with a shallow or localised carrier."]}, "run_times": {"this_property": ["Our DFT code, r²SCAN single point (12 atoms, 36 k-points): 10 s on 4 vCPUs (AMD EPYC).", "Our DFT code, HSE06 single point with band energies (12 atoms, 36 k-points, bands at 3 k-points): 44 s on 16 vCPUs (AMD EPYC).", "Our DFT code, r²SCAN single point with band energies (12 atoms, 100 k-points, bands at 4 k-points): 17 s on 4 vCPUs (AMD EPYC).", "Our DFT code, r²SCAN DFPT Γ-point phonons, permittivity and Born charges with their ground state (12 atoms, 80 k-points, further k-points of its own for the field's response): 46 s on 16 vCPUs (AMD EPYC).", "pydefect, finite-size charge corrections, 35 runs: 2 to 4 s each on 4 vCPUs (AMD EPYC), summing to 85 s.", "Its runs, timed or not, include those on the perfect crystal, and any on an element, but not those behind its hull of competing phases."]}}